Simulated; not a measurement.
{"formula": "TiV3N4", "space_group": "Pm-3m", "property": "barrier to an atom's migration", "of": {"atom": "N", "mechanism": "interstitial", "path": "the easiest"}, "method": {"name": "a search for hops in the learned potential PET-OMat, which gave no path to be calculated in r²SCAN", "program": "UPET 0.3.1 and ASE 3.30", "known_error": "For self-interstitials in our tests, plain r²SCAN was within 0.06 eV of the measured barrier in four pure metals, and 0.8 eV above it in platinum."}, "notes": ["Within one search, any second potential only recalculates the energies, with no atom moved, and its figures aren't given here.", "The remaining notes are on the crystal's structure and ground state.", "r²SCAN can give a metal moments that are too large, or that the real one lacks, and can choose the wrong order."], "caution": "Some of these results are doubtful; see the notes after them.", "structure": {"cell": {"a": 4.18}, "sites": [["Ti", "1a", 0, 0, 0], ["V", "3c", 0, 0.5, 0.5], ["N", "1b", 0.5, 0.5, 0.5], ["N", "3d", 0.5, 0, 0]], "relaxed_in": "r²SCAN", "starting_structure": "an ordered model of a disordered alloy, made by putting other elements into a structure from the Materials Project or the Crystallography Open Database and relaxing it with the learned potential PET-OMat"}, "values": {"barrier_eV": null}, "ground_state": {"method": "r²SCAN", "program": "dft", "energy_above_hull_meV_per_atom": 70, "magnetic_order": "antiferromagnetic"}, "notes_on_the_results": {"notes": ["No barrier is given, since the perfect crystal is unstable in the learned potential PET-OMat: relaxed from small random shifts, its atoms end up to 0.2 Å from their sites, and its energy falls by 9 meV per atom, which is too far for the search to follow hops between those sites. That rests on structures that the potential relaxed and DFT didn't.", "The remaining notes are on the crystal's structure and ground state.", "In its magnetic order, a distortion strains the crystal by up to 0.5%, which is averaged out in the structure that is given."]}, "run_times": {"this_property": ["The learned potential PET-OMat, relaxations and nudged elastic bands for an interstitial's hops, unfinished (65 atoms): 19 s on 16 vCPUs (Intel Xeon)."]}}